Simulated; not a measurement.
{"formula": "LaMgPd4Ga2", "space_group": "R-3m", "property": "plasma frequency and Fermi velocity", "method": {"name": "r²SCAN", "program": "The DFT code and BoltzTraP2 26.3.1", "known_error": "In our tests on 28 metals, its plasma frequencies missed the measured ones by 13% in the median and were mostly too high, most of all in the magnets Fe and FeSn, at 1.7 and 2.6 times the measured."}, "notes": ["BoltzTraP2 interpolated the bands from 1008 irreducible k-points. The sums over the Fermi surface are at 300 K, without spin–orbit coupling. The plasma frequency is Drude's, unscreened. All electrons are taken to have one mean free path λ, which isn't calculated. Correlations that make electrons heavier are left out."], "values": {"plasma_frequency_eV": 5.11, "rms_fermi_velocity_1e5_m_per_s": 6.42, "resistivity_times_mean_free_path_1e-16_ohm_m2": 12.9, "lowest_plasma_frequency_eV": 3.88, "highest_plasma_frequency_eV": 5.62, "resistivity_times_mean_free_path_along_best_axis_1e-16_ohm_m2": 10.6, "resistivity_times_mean_free_path_along_worst_axis_1e-16_ohm_m2": 22.9}, "structure": {"cell": {"a": 4.325, "c": 26.448}, "sites": [["La", "3a", 0, 0, 0], ["Mg", "3b", 0, 0, 0.5], ["Pd", "6c", 0, 0, 0.1317], ["Pd", "6c", 0, 0, 0.4032], ["Ga", "6c", 0, 0, 0.2366]], "relaxed_in": "r²SCAN", "starting_structure": "a calculated one from the Alexandria database"}, "ground_state": {"method": "r²SCAN", "program": "dft", "energy_above_hull_meV_per_atom": 51, "magnetic_order": "none"}, "notes_on_the_results": {"notes": ["The plasma frequency is 5.62 eV in the ab plane and 3.88 along c, with a root mean square of 5.11. On their own k-mesh, these sums have 0.43 states per eV and atom at the Fermi level.", "The resistivity times λ is 10.6 × 10⁻¹⁶ Ω m² in the ab plane and 22.9 along c, with a harmonic mean of 12.9."]}, "run_times": {"this_property": ["r²SCAN single point with band energies, 2 runs (8 atoms, 392 k-points): 15 s (bands at 66 k-points) and 22 s (bands at 144 k-points) on 4 vCPUs (AMD EPYC).", "r²SCAN single point with band energies, 5 runs (8 atoms, 392 k-points): from 12 s (bands at 438 k-points) to 21 s (bands at 1,008 k-points) on 16 vCPUs (AMD EPYC), summing to 79 s.", "BoltzTraP2, band interpolation and Boltzmann transport, 4 runs (8 atoms, 5 bands): from 7 s (66 irreducible k-points) to 12 s (1,008 irreducible k-points) on 4 vCPUs (AMD EPYC), summing to 36 s.", "Together these used 26 vCPU-minutes."]}}